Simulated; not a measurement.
{"formula": "Sc2AlSi2", "space_group": "P4/mbm", "property": "orbital make-up of the electronic states", "method": {"name": "r²SCAN, with Löwdin's projections of the states", "program": "our DFT code", "known_error": "In our tests on 61 crystals, our DFT code and VASP agreed within 0.05 eV on a centre and 1 point on a share nine times in ten, but another choice of orbitals often changes a share by 10 to 60% of itself, and typically moves a centre by 0.1 eV, or by 0.3 for an early metal's d and 0.7 for a metal's p."}, "notes": ["Our DFT code projects the states on free atoms' orbitals, made orthogonal by Löwdin's method, and our own script averages over energy, so counts and shares are approximate.", "A shell's centre is the mean energy of the middle 80% of its filled states, over all its element's atoms, and its marks are the means around their 10% and 90% points. Its count includes its share of the bonds, so a formally empty shell has one too.", "Energies are from the Fermi level, and states are counted down to −17 eV. A shell may have gaps between its marks, so its centre is a mean and needn't be a level. Weight in a distant band can pull a mark far out, and the centre too.", "Densities of states are of both spins, and are converged to about 5%, except beside narrow peaks and in dips. Those at the Fermi level are averaged over about 0.1 eV, so beside a steep edge they take in its tail.", "The rest of the states lies in shells that aren't named, such as most elements' outer s, or in no orbital, as between the atoms. Most metals' empty p shells aren't projected on, so their neighbours' counts and shares take in part of that weight.", "The d shell of Sc is wide enough to take in part of the neighbours' states, so its weight in the filled states and at the Fermi level can be too high."], "structure": {"cell": {"a": 6.584, "c": 3.998}, "sites": [["Sc", "4g", 0.1759, 0.6759, 0], ["Al", "2b", 0, 0, 0.5], ["Si", "4h", 0.374, 0.874, 0.5]], "relaxed_in": "r²SCAN", "starting_structure": "a calculated one from the Materials Project"}, "values": {"filled_shells": {"Sc 3d": {"electrons_per_atom": 2.0, "centre_eV": -2.32, "lower_mark_eV": -6.5, "upper_mark_eV": -0.4}, "Al 3p": {"electrons_per_atom": 2.3, "centre_eV": -4.07, "lower_mark_eV": -9.2, "upper_mark_eV": -1.4}, "Si 3p": {"electrons_per_atom": 3.1, "centre_eV": -3.71, "lower_mark_eV": -7.3, "upper_mark_eV": -1.5}}, "states_at_the_fermi_level_per_eV_per_atom": 0.31, "mean_states_per_eV_per_atom_in_ranges_from_the_fermi_level": {"−1.5 to 0 eV": 0.33, "−0.3 to 0 eV": 0.33, "0 to 0.3 eV": 0.34, "0 to 1.5 eV": 0.64}, "shares_at_the_fermi_level_percent": {"Sc 3d": 61, "Si 3p": 20, "Al 3p": 6, "the rest": 13}, "states_at_the_fermi_level_per_eV_per_atom_of_its_element": {"Sc 3d": 0.47, "Al 3p": 0.088, "Si 3p": 0.15}}, "ground_state": {"method": "r²SCAN", "program": "our DFT code", "energy_above_hull_meV_per_atom": 0, "magnetic_order": "none"}, "notes_on_the_results": {"notes": ["Within 1.5 eV of the Fermi level the density of states, per eV and atom and averaged over about 0.1 eV, is highest (1.16) at +1.10 eV. It stays above half of that from +0.48 to +1.28 eV. Within 1.5 eV of the Fermi level it is lowest (0.23) at −0.85 eV."]}, "run_times": {"this_property": ["Our DFT code, r²SCAN single point with density of states (10 atoms, 324 k-points, 1,700-point k-mesh for the density of states): 13 s on 16 vCPUs (Intel Xeon)."]}}